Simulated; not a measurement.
{"formula": "Li2CeYTe4", "space_group": "P2/m", "property": "relaxed structure and formation energy", "method": {"name": "r²SCAN+rVV10", "program": "dft"}, "notes": ["A learned potential took the relaxation's first steps, and DFT finished it. No distortion of lower symmetry was looked for, except any that an order of spins or orbitals brings, so the crystal may be unstable against one.", "The values with spin–orbit coupling rest on a further run, with no atom moved and the spins started along c. All the others leave it out.", "The hull is built from a list of measured and predicted phases of these elements, in the same method. Most of those were relaxed by a learned potential and then loosely by DFT, which in a few left the potential's cell as it was.", "In our tests the cohesive energies of 22 transition metals missed by 0.4 eV per atom on average, and a compound carries its elements' errors in proportion.", "A label such as Li1 counts that element's sites, in the structure's order.", "The formation energy is relative to bcc Li, fcc Ce, hcp Y (ferromagnetic in r²SCAN+rVV10, unlike the real metal; the moments lower that metal by about 40 meV per Y atom) and trigonal Te.", "Our list of phases has no other structure of this formula, so none was compared.", "r²SCAN leaves the 4f electron of trivalent Ce at the Fermi level, which can make an insulator a metal. A partly filled 4f shell has several states in r²SCAN, and a calculation can end in one that is up to 0.1 eV per atom above the lowest.", "Its gap is called direct or indirect in the zone of the magnetic cell, which is twice as large as the crystal's primitive cell and folds its bands.", "Beside the open 4f shell of trivalent Ce, Eu or Yb, the gap in r²SCAN+rVV10 usually opens at the 4f levels, and was 4 to 8 times too narrow in our tests on five oxides.", "r²SCAN+rVV10 can choose the wrong magnetic order, or give one to a crystal that really has none.", "The moment on Ce is the spin alone, without the orbital moment, which opposes the spin and is usually larger."], "caution": "Some of these results are doubtful; see the notes after them.", "structure": {"cell": {"a": 7.475, "b": 4.407, "c": 7.642, "beta": 109.84}, "sites": [["Li", "1a", 0, 0, 0], ["Li", "1f", 0, 0.5, 0.5], ["Ce", "1e", 0.5, 0.5, 0], ["Y", "1g", 0.5, 0, 0.5], ["Te", "2m", 0.2391, 0, 0.7381], ["Te", "2n", 0.2435, 0.5, 0.2559]], "relaxed_in": "r²SCAN+rVV10", "before_relaxation": {"source": "a calculated one from the Alexandria database", "space_group": "P2/m", "cell": {"a": 7.507, "b": 4.413, "c": 7.64, "beta": 109.75}, "sites": [["Li", "1a", 0, 0, 0], ["Li", "1f", 0, 0.5, 0.5], ["Ce", "1e", 0.5, 0.5, 0], ["Y", "1g", 0.5, 0, 0.5], ["Te", "2m", 0.239, 0, 0.7395], ["Te", "2n", 0.2428, 0.5, 0.2544]]}}, "values": {"formation_energy_eV_per_atom": -1.519, "energy_above_hull_meV_per_atom": 11, "cohesive_energy_eV_per_atom": 4.26, "band_gap_eV": 0.74, "gap_is_direct": true, "least_direct_gap_eV": 0.74, "density_g_per_cm3": 5.28, "volume_Å3_per_atom": 29.6, "magnetic_order": "antiferromagnetic", "kind_of_order_is_decided_in_this_method": false, "net_moment_μB_per_formula_unit": 0.0, "formation_energy_with_spin_orbit_eV_per_atom": -1.511, "band_gap_with_spin_orbit_eV": 0.68, "dimensions_of_bonding": 3, "is_polar": false, "nearest_neighbours_Å": {"Li–Te": 3.02, "Y–Te": 3.09, "Ce–Te": 3.16}, "neighbours": {"Li1": "6 Te (4 at 3.09 and 2 at 3.10 Å) [LiTe₆ octahedron, angles 86 to 94°]", "Li2": "6 Te (2 at 3.02 and 4 at 3.03 Å) [LiTe₆ octahedron, angles 86 to 94°]", "Ce": "6 Te (4 at 3.16 and 2 at 3.17 Å) [CeTe₆ octahedron]", "Y": "6 Te (2 at 3.09 and 4 at 3.10 Å) [YTe₆ octahedron]", "Te1": "3 Li (2 at 3.03 and 1 at 3.10 Å), 1 Y at 3.09 Å and 2 Ce at 3.16 Å", "Te2": "3 Li (1 at 3.02 and 2 at 3.09 Å), 2 Y at 3.10 Å and 1 Ce at 3.17 Å"}, "lowest_mixture_of_other_formulas": [{"formula": "LiYTe2", "space_group": "R-3m", "share_of_atoms": 0.5, "formation_energy_eV_per_atom": -1.532, "structure_is_by_analogy": true}, {"formula": "Ce2Te3", "space_group": "Pnma", "share_of_atoms": 0.312, "formation_energy_eV_per_atom": -1.74, "structure_is_from": "the Materials Project"}, {"formula": "Li2Te", "space_group": "Fm-3m", "share_of_atoms": 0.188, "formation_energy_eV_per_atom": -1.178, "structure_is_from": "the Materials Project"}], "energy_above_that_mixture_meV_per_atom": 11}, "notes_on_the_results": {"notes": ["Through its 6 Te, Li1 shares edges with 6 Li, 4 Ce and 2 Y, and corners with 6 Y. Through its 6 Te, Li2 shares edges with 6 Li, 2 Ce and 4 Y, and corners with 6 Ce. Through its 6 Te, Ce shares edges with 6 Li, 2 Ce and 4 Y, and corners with 6 Li. Through its 6 Te, Y shares edges with 6 Li, 4 Ce and 2 Y, and corners with 6 Li.", "The magnetic order is undecided, since the lowest states are too close to rank with confidence.", "The gap depends on the order: in r²SCAN+rVV10 and on the same k-points, another state, with a net moment of 1.0 μB per formula unit, has a gap that is 0.07 eV narrower."], "on_the_method": {"known_error": "On compounds with a large volume per atom in our tests, it missed measured formation enthalpies by 0.06 eV per atom and volumes by 1.7% on average. Its competing phases and elements may have used any of our builds. Put on one zero, their energies agreed within 0.13 meV per atom in nine of ten, but about one magnetic run in fifty ended in another state."}}, "run_times": {"relaxation_and_ground_state": ["The learned potential PET-MAD, first guess at the structure, which DFT may not use (8 atoms): 15 s on 4 vCPUs (Intel Xeon).", "r²SCAN+rVV10 single point, 6 runs (8 atoms, spin-polarised): from 14 s (60 k-points, light settings) to 41 s (48 k-points) on 4 vCPUs, summing to 2.9 min.", "r²SCAN+rVV10 single point, 11 runs (spin-polarised): from 14 s (16 atoms, 30 k-points, light settings) to 71 s (16 atoms, 90 k-points) on 16 vCPUs, summing to 6.5 min.", "r²SCAN+rVV10 relaxation, 4 runs (spin-polarised): from 1.8 min (8 atoms, 168 k-points, 4 steps) to 2.2 min (16 atoms, 90 k-points, 4 steps) on 16 vCPUs (Intel Xeon), summing to 7.8 min.", "r²SCAN+rVV10 single point (8 atoms, 54 k-points, light settings): 5 s on 4 vCPUs (AMD EPYC).", "r²SCAN+rVV10 single point with band energies, 3 runs (16 atoms, spin-polarised): from 57 s (36 k-points, bands at 11 k-points) to 1.8 min (90 k-points, bands at 36 k-points) on 16 vCPUs (Intel Xeon), summing to 4.2 min.", "r²SCAN+rVV10+SOC single point with band energies (16 atoms, 36 k-points, bands at 11 k-points): 11 min on 16 vCPUs (Intel Xeon).", "Together these used 8.1 vCPU-hours."]}}